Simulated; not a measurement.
{"series": "Scattering at the faces of Mo (bcc), with about one further layer's atoms, heaped two layers high about one point", "what_changes": "the face", "about": "These values are gathered from the members' own records, and the series may have further members that aren't given here. A pair of members is compared in the methods that have both. The methods disagree on it if two put it in opposite orders, each by more than any stated margin, and it's otherwise too close to tell if one is within that margin. Signs are counted likewise. A percentage is null where the mean size is within the margin. Agreement between methods doesn't show that they're right.", "quantities": [{"quantity": "drift_lost", "methods_and_checks": ["Plane-wave PAW DFT in the DFT code gave the probabilities with which the face reflects each Bloch state at the Fermi level of a half-infinite crystal into each other one. Boltzmann's equation then gave what that costs a current along the face, with the crystal's own band velocities and one mean free path for all states. Nothing is fitted. Structures were relaxed in r²SCAN (with rVV10 under a sheet), in cells about 1 nm wide, but for steps and ordered layers. A learned potential first relaxed any defects and roughness, and annealed or melted any cover that was laid at random, which may have ordered. All methods share those structures. Faces and their endings were chosen by their geometry, and not by their energies. drift_lost is 0 for a face that keeps every electron's velocity along it, and 1 for a diffuse one, and it passes 1 where electrons are turned back. One minus it is the specularity that gives a thick film the same resistivity under Fuchs' boundary condition on this crystal's own Fermi surface. That isn't the one that the free-electron formula would fit, nor the share that keeps its wavevector. The added resistivity times the thickness is for one such face on a film that is much thicker than the mean free path, and doesn't depend on that path. Both are means over the current's directions in the face, unless one is named. A point defect's cross-section is the rise in drift_lost over the flat bare face's, times the area for each defect. The atoms are frozen. Left out are roughness on scales beyond the cell, any conduction by surface states or by a covering layer itself, collisions while an electron lingers at the face, and a thin film's own quantised bands. This method missed its lab check. The main method differed from 14 measured rises in resistivity of thin single-crystal films, of 6 elemental metals, by a factor of 1.8 on average (all too low), with a guessed roughness or cover and the other face diffuse. In the one magnet it was over fourfold too low. It differed from 12 measured effects of covering or roughening a face by a factor of 2.0 on average, and on differences between one metal's covers did hardly better than predicting none. Nearly all of those measurements are from one laboratory. No compound has a firm check. Earlier calculations of scattering at faces missed too. For adsorbates in eight small cells, a cutoff of 570 eV, a thicker slab and a denser self-consistent mesh each moved drift_lost by at most 1.5%, four times the summed k-points by at most 3% (but one bare face's by 7%), and a deeper and finer relaxation by at most 6%. Cells 1.5 times as wide moved it by at most 3% for four rough faces and by +13% for an oxidised one, and raised four lone adsorbates' cross-sections by 0 to 23%. A smearing of 0.2 eV can itself change a face's reflections. Quantum wave packets, in tight-binding models fitted to DFT, were run on wide unrelaxed films 4 to 10 nm thick, with a lifetime of 15 fs. Their rise over the bulk's resistivity was the following multiple of this model's for the same finite film: 1.07 to 1.4 for rough Cu(111) and Cu(100), 1.4 to 1.6 for rough Rh(111), 1.6 to 2.4 for rough Mo(100), 0.8 to 0.9 for flat Cu(111), 1.2 to 1.3 for flat Rh(111), and 1.6 to 1.9 for flat Mo(100). On flat Cu(100) they gave a rise of 2 to 4%, where this model gives under 0.5%."], "members": [{"member": "Mo(110)", "note": "It has one in each 112 Å². A whole layer of the conductor is 2.23 Å thick.", "r²SCAN": 0.768, "PBEsol": 0.774, "LAK": 0.777}, {"member": "Mo(100)", "note": "It has one in each 159 Å². A whole layer of the conductor is 1.58 Å thick. In this cell the flat bare face is reconstructed, with its outermost atoms 0.25 Å rms off the crystal's period. It may differ in another cell or when warm.", "r²SCAN": 0.896, "PBEsol": 0.887, "LAK": 0.893}, {"member": "Mo(211)", "note": "It has one in each 146 Å². A whole layer of the conductor is 1.29 Å thick.", "r²SCAN": 0.784, "PBEsol": 0.798, "LAK": 0.787}], "agreement": {"margin": 0.02, "all methods": {"on_each_member's_sign": {"agree": 3, "disagree": 0}, "on_each_pair's_order": {"agree": 2, "disagree": 0, "too_close_to_tell": 1}}, "PBEsol against r²SCAN": {"on_each_member's_sign": {"agree": 3, "disagree": 0}, "on_each_pair's_order": {"agree": 2, "disagree": 0, "too_close_to_tell": 1}, "mean_difference": 0.00367, "mean_absolute_difference_as_percent_of_the_mean_size": 1.2, "mean_absolute_difference_in_changes_between_members_as_percent_of_their_mean_size": 18.0}, "LAK against r²SCAN": {"on_each_member's_sign": {"agree": 3, "disagree": 0}, "on_each_pair's_order": {"agree": 2, "disagree": 0, "too_close_to_tell": 1}, "mean_difference": 0.003, "mean_absolute_difference_as_percent_of_the_mean_size": 0.6, "mean_absolute_difference_in_changes_between_members_as_percent_of_their_mean_size": 9.4}}}, {"quantity": "one face's added resistivity times the film's thickness, in µΩ cm nm", "methods_and_checks": ["Plane-wave PAW DFT in the DFT code gave the probabilities with which the face reflects each Bloch state at the Fermi level of a half-infinite crystal into each other one. Boltzmann's equation then gave what that costs a current along the face, with the crystal's own band velocities and one mean free path for all states. Nothing is fitted. Structures were relaxed in r²SCAN (with rVV10 under a sheet), in cells about 1 nm wide, but for steps and ordered layers. A learned potential first relaxed any defects and roughness, and annealed or melted any cover that was laid at random, which may have ordered. All methods share those structures. Faces and their endings were chosen by their geometry, and not by their energies. drift_lost is 0 for a face that keeps every electron's velocity along it, and 1 for a diffuse one, and it passes 1 where electrons are turned back. One minus it is the specularity that gives a thick film the same resistivity under Fuchs' boundary condition on this crystal's own Fermi surface. That isn't the one that the free-electron formula would fit, nor the share that keeps its wavevector. The added resistivity times the thickness is for one such face on a film that is much thicker than the mean free path, and doesn't depend on that path. Both are means over the current's directions in the face, unless one is named. A point defect's cross-section is the rise in drift_lost over the flat bare face's, times the area for each defect. The atoms are frozen. Left out are roughness on scales beyond the cell, any conduction by surface states or by a covering layer itself, collisions while an electron lingers at the face, and a thin film's own quantised bands. This method missed its lab check. The main method differed from 14 measured rises in resistivity of thin single-crystal films, of 6 elemental metals, by a factor of 1.8 on average (all too low), with a guessed roughness or cover and the other face diffuse. In the one magnet it was over fourfold too low. It differed from 12 measured effects of covering or roughening a face by a factor of 2.0 on average, and on differences between one metal's covers did hardly better than predicting none. Nearly all of those measurements are from one laboratory. No compound has a firm check. Earlier calculations of scattering at faces missed too. For adsorbates in eight small cells, a cutoff of 570 eV, a thicker slab and a denser self-consistent mesh each moved drift_lost by at most 1.5%, four times the summed k-points by at most 3% (but one bare face's by 7%), and a deeper and finer relaxation by at most 6%. Cells 1.5 times as wide moved it by at most 3% for four rough faces and by +13% for an oxidised one, and raised four lone adsorbates' cross-sections by 0 to 23%. A smearing of 0.2 eV can itself change a face's reflections. Quantum wave packets, in tight-binding models fitted to DFT, were run on wide unrelaxed films 4 to 10 nm thick, with a lifetime of 15 fs. Their rise over the bulk's resistivity was the following multiple of this model's for the same finite film: 1.07 to 1.4 for rough Cu(111) and Cu(100), 1.4 to 1.6 for rough Rh(111), 1.6 to 2.4 for rough Mo(100), 0.8 to 0.9 for flat Cu(111), 1.2 to 1.3 for flat Rh(111), and 1.6 to 1.9 for flat Mo(100). On flat Cu(100) they gave a rise of 2 to 4%, where this model gives under 0.5%."], "members": [{"member": "Mo(110)", "note": "It has one in each 112 Å². A whole layer of the conductor is 2.23 Å thick.", "r²SCAN": 8.09, "PBEsol": 7.94, "LAK": 8.46}, {"member": "Mo(100)", "note": "It has one in each 159 Å². A whole layer of the conductor is 1.58 Å thick. In this cell the flat bare face is reconstructed, with its outermost atoms 0.25 Å rms off the crystal's period. It may differ in another cell or when warm.", "r²SCAN": 11.46, "PBEsol": 10.87, "LAK": 12.01}, {"member": "Mo(211)", "note": "It has one in each 146 Å². A whole layer of the conductor is 1.29 Å thick.", "r²SCAN": 9.0, "PBEsol": 8.9, "LAK": 9.34}], "agreement": {"margin": 0.3, "all methods": {"on_each_member's_sign": {"agree": 3, "disagree": 0}, "on_each_pair's_order": {"agree": 3, "disagree": 0}}, "PBEsol against r²SCAN": {"on_each_member's_sign": {"agree": 3, "disagree": 0}, "on_each_pair's_order": {"agree": 3, "disagree": 0}, "mean_difference": -0.28, "mean_absolute_difference_as_percent_of_the_mean_size": 2.9, "mean_absolute_difference_in_changes_between_members_as_percent_of_their_mean_size": 14.5}, "LAK against r²SCAN": {"on_each_member's_sign": {"agree": 3, "disagree": 0}, "on_each_pair's_order": {"agree": 3, "disagree": 0}, "mean_difference": 0.42, "mean_absolute_difference_as_percent_of_the_mean_size": 4.4, "mean_absolute_difference_in_changes_between_members_as_percent_of_their_mean_size": 6.2}}}]}